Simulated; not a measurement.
{"formula": "Ti3SnB", "space_group": "Pm-3m", "property": "electric field gradients and quadrupole couplings", "method": {"name": "r²SCAN", "program": "dft", "known_error": "In our tests on 74 crystals, 83 quadrupole couplings of various elements lay typically 10% from the measured ones, and within 25% four times in five, though small ones can be far off."}, "notes": ["The gradients are for atoms at rest. Vzz is the tensor's principal value of largest size. A coupling is the size of eQVzz/h, for the isotope's tabulated quadrupole moment Q (Stone, IAEA, INDC(NDS)-0833, 2021).", "Spin–orbit coupling is left out, which can move the gradients at and beside Sn. In our tests it moved some heavy elements' by next to nothing, and Bi's in Bi₂Se₃ by over half."], "structure": {"cell": {"a": 4.304}, "sites": [["Ti", "3c", 0, 0.5, 0.5], ["Sn", "1a", 0, 0, 0], ["B", "1b", 0.5, 0.5, 0.5]], "relaxed_in": "r²SCAN", "starting_structure": "a calculated one from the Alexandria database"}, "values": {"sites": {"Ti": {"Vzz_1e21_V_per_m2": -12.6, "asymmetry": 0.0, "Vzz_axis": "along ⟨100⟩ (towards a neighbouring B)", "isotope": "49Ti", "quadrupole_coupling_size_MHz": 75.1, "highest_NQR_line_MHz": 16.1}, "Sn": {"Vzz_1e21_V_per_m2": 0.0}, "B": {"Vzz_1e21_V_per_m2": 0.0}}}, "ground_state": {"method": "r²SCAN", "program": "dft", "energy_above_hull_meV_per_atom": 60, "magnetic_order": "none"}, "notes_on_the_results": {"notes": ["Among the atoms of Ti, Vzz lies along 3 different directions."]}, "run_times": {"this_property": ["r²SCAN single point with electric field gradients, 2 runs (5 atoms): 15 s (2,916 k-points) and 19 s (5,324 k-points) on 4 vCPUs (Intel Xeon)."]}}